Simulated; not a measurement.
{"formula": "CaPd9Bi2", "space_group": "P4/mmm", "property": "plasma frequency and Fermi velocity", "method": {"name": "r²SCAN", "program": "The DFT code and BoltzTraP2 26.3.1", "known_error": "In our tests on 28 metals, its plasma frequencies missed the measured ones by 13% in the median and were mostly too high, most of all in the magnets Fe and FeSn, at 1.7 and 2.6 times the measured."}, "notes": ["BoltzTraP2 interpolated the bands from 270 irreducible k-points. The sums over the Fermi surface are at 300 K, without spin–orbit coupling. The plasma frequency is Drude's, unscreened. All electrons are taken to have one mean free path λ, which isn't calculated. Correlations that make electrons heavier are left out."], "values": {"plasma_frequency_eV": 2.65, "rms_fermi_velocity_1e5_m_per_s": 4.19, "resistivity_times_mean_free_path_1e-16_ohm_m2": 33.1, "lowest_plasma_frequency_eV": 2.62, "highest_plasma_frequency_eV": 2.7, "resistivity_times_mean_free_path_along_best_axis_1e-16_ohm_m2": 30.8, "resistivity_times_mean_free_path_along_worst_axis_1e-16_ohm_m2": 34.3}, "structure": {"cell": {"a": 4.092, "c": 12.289}, "sites": [["Ca", "1a", 0, 0, 0], ["Pd", "1c", 0.5, 0.5, 0], ["Pd", "2e", 0, 0.5, 0.5], ["Pd", "2h", 0.5, 0.5, 0.3384], ["Pd", "4i", 0, 0.5, 0.1693], ["Bi", "2g", 0, 0, 0.3281]], "relaxed_in": "r²SCAN", "starting_structure": "a calculated one from the Alexandria database"}, "ground_state": {"method": "r²SCAN", "program": "dft", "energy_above_hull_meV_per_atom": 13, "magnetic_order": "none"}, "notes_on_the_results": {"notes": ["The plasma frequency is 2.62 eV in the ab plane and 2.70 along c, with a root mean square of 2.65. On their own k-mesh, these sums have 0.26 states per eV and atom at the Fermi level.", "The resistivity times λ is 34.3 × 10⁻¹⁶ Ω m² in the ab plane and 30.8 along c, with a harmonic mean of 33.1."]}, "run_times": {"this_property": ["r²SCAN single point with band energies (12 atoms, 256 k-points, bands at 50 k-points): 26 s on 4 vCPUs (AMD EPYC).", "r²SCAN single point with band energies, 4 runs (12 atoms, 256 k-points): from 11 s (bands at 112 k-points) to 32 s (bands at 320 k-points) on 16 vCPUs (AMD EPYC), summing to 89 s.", "BoltzTraP2, band interpolation and Boltzmann transport, 3 runs (12 atoms, 10 bands): from 3 s (50 irreducible k-points) to 4 s (270 irreducible k-points) on 4 vCPUs (Intel Xeon), summing to 11 s.", "Together these used 26 vCPU-minutes."]}}